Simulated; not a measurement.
{"formula": "SnGeSe2", "space_group": "P2_1/m", "property": "effective masses", "method": {"name": "r²SCAN+rVV10 without spin–orbit coupling or phonons, as the bare bands' conductivity masses, averaged over each edge's carriers at 300 K", "program": "The DFT code and BoltzTraP2 26.3.1", "known_error": "In our tests against HSE06 with spin–orbit coupling, r²SCAN's mean masses were 8% off for the electrons of 12 semiconductors and 13% off for the holes of nine, which were mostly too light."}, "notes": ["The layers lie in the ab plane.", "A carrier's mass is the harmonic mean over directions.", "The distance to the next band is the least at one k-point, among the states within 0.1 eV of the edge.", "Coordinates of k are in the reciprocal axes of the conventional cell."], "caution": "The crystal's structure or ground state is in some doubt; see the notes after the results.", "structure": {"cell": {"a": 4.562, "b": 3.962, "c": 11.282, "beta": 90.44}, "sites": [["Sn", "2e", 0.1061, 0.25, 0.1223], ["Ge", "2e", 0.3724, 0.25, 0.6207], ["Se", "2e", -0.0072, 0.25, 0.3603], ["Se", "2e", 0.4847, 0.25, 0.8444]], "relaxed_in": "r²SCAN+rVV10", "starting_structure": "a calculated one from the Open Quantum Materials Database"}, "values": {"electron_mass_mₑ": 0.34, "electron_masses_by_direction_mₑ": {"at 24° from the normal to the bc plane": 0.25, "along b": 0.34, "at 2° from [10−1]": 0.58}, "electron_mass_within_layers_mₑ": 0.3, "electron_density_of_states_mass_mₑ": 0.7, "effective_density_of_conduction_states_at_300_K_per_cm3": 1.5e+19, "conduction_bottom_at": "near k = (0.01, 0.36, 0.01)", "distance_to_the_next_conduction_band_eV": 0.5, "hole_mass_mₑ": 0.37, "hole_masses_by_direction_mₑ": {"at 33° from the normal to the bc plane": 0.21, "along b": 0.34, "at 11° from [10−1]": 2.1}, "hole_mass_within_layers_mₑ": 0.31, "hole_density_of_states_mass_mₑ": 0.96, "effective_density_of_valence_states_at_300_K_per_cm3": 2.4e+19, "valence_top_at": "near k = (0.4, 0, −0.39)", "distance_to_the_next_valence_band_eV": 0.33}, "ground_state": {"method": "r²SCAN+rVV10", "program": "dft", "energy_above_hull_meV_per_atom": 29, "magnetic_order": "none"}, "notes_on_the_results": {"notes": ["The remaining notes are on the crystal's structure and ground state.", "Another structure of this formula, one from the Materials Project in space group Pmc2_1, lies 8 meV per atom below the crystal.", "At its size, the gap in r²SCAN+rVV10 is typically 20 to 40% too narrow, by our tests, and can be under half the real one."]}, "run_times": {"this_property": ["r²SCAN+rVV10 single point with band energies, 5 runs (8 atoms, 100 k-points): from 6 s (bands at 80 k-points) to 15 s (bands at 320 k-points) on 16 vCPUs (AMD EPYC), summing to 53 s.", "r²SCAN+rVV10 single point with band energies (8 atoms, 100 k-points, bands at 2 k-points): 10 s on 4 vCPUs (AMD EPYC).", "BoltzTraP2, band interpolation and Boltzmann transport (8 atoms, 4 bands, 591 irreducible k-points): 8 s on 4 vCPUs (AMD EPYC).", "Together these used 15 vCPU-minutes."]}}